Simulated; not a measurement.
{"formula": "YCo2NiB", "space_group": "P4/mmm", "property": "orbital make-up of the electronic states", "method": {"name": "r²SCAN, with Löwdin's projections of the states", "program": "our DFT code", "known_error": "In our tests on 61 crystals, our DFT code and VASP agreed within 0.05 eV on a centre and 1 point on a share nine times in ten, but another choice of orbitals often changes a share by 10 to 60% of itself, and typically moves a centre by 0.1 eV, or by 0.3 for an early metal's d and 0.7 for a metal's p."}, "notes": ["Our DFT code projects the states on free atoms' orbitals, made orthogonal by Löwdin's method, and our own script averages over energy, so counts and shares are approximate.", "A shell's centre is the mean energy of the middle 80% of its filled states, over all its element's atoms, and its marks are the means around their 10% and 90% points. Its count includes its share of the bonds, so a formally empty shell has one too.", "Energies are from the Fermi level, and states are counted down to −12 eV, or −17 for Y 4d and B 2p. A shell may have gaps between its marks, so its centre is a mean and needn't be a level. Weight in a distant band can pull a mark far out, and the centre too.", "Densities of states are of both spins, and are converged to about 5%, except beside narrow peaks and in dips. Those at the Fermi level are averaged over about 0.1 eV, so beside a steep edge they take in its tail.", "The rest of the states lies in shells that aren't named, such as most elements' outer s, or in no orbital, as between the atoms. Most metals' empty p shells aren't projected on, so their neighbours' counts and shares take in part of that weight.", "The d shell of Y is wide enough to take in part of the neighbours' states, so its weight in the filled states and at the Fermi level can be too high.", "The remaining notes are on the crystal's structure and ground state.", "r²SCAN puts the magnetic metals Cr, Fe and Co too low in energy beside many of their compounds, so one that has been made can seem unstable, most of all where that element is among its competing phases.", "r²SCAN can give a metal moments that are too large, or that the real one lacks, and can choose the wrong order."], "caution": "The crystal's structure or ground state is in some doubt; see the notes after the results.", "values": {"filled_shells": {"Y 4d": {"electrons_per_atom": 2.3, "centre_eV": -2.62, "lower_mark_eV": -5.7, "upper_mark_eV": -0.8}, "Co 3d": {"electrons_per_atom": 7.8, "centre_eV": -2.06, "lower_mark_eV": -4.0, "upper_mark_eV": -0.7}, "Ni 3d": {"electrons_per_atom": 8.8, "centre_eV": -2.22, "lower_mark_eV": -3.8, "upper_mark_eV": -1.0}, "B 2p": {"electrons_per_atom": 2.9, "centre_eV": -4.14, "lower_mark_eV": -5.7, "upper_mark_eV": -1.5}}, "states_at_the_fermi_level_per_eV_per_atom": 0.16, "mean_states_per_eV_per_atom_in_ranges_from_the_fermi_level": {"−1.5 to 0 eV": 1.08, "−0.3 to 0 eV": 0.42, "0 to 0.3 eV": 0.13, "0 to 1.5 eV": 0.54}, "shares_at_the_fermi_level_percent": {"Co 3d": 54, "Ni 3d": 13, "Y 4d": 8, "B 2p": 7, "the rest": 17}, "states_at_the_fermi_level_per_eV_per_atom_of_its_element": {"Y 4d": 0.067, "Co 3d": 0.21, "Ni 3d": 0.11, "B 2p": 0.058}}, "structure": {"cell": {"a": 3.982, "c": 3.974}, "sites": [["Y", "1a", 0, 0, 0], ["Co", "2e", 0, 0.5, 0.5], ["Ni", "1c", 0.5, 0.5, 0], ["B", "1d", 0.5, 0.5, 0.5]], "relaxed_in": "r²SCAN", "starting_structure": "a calculated one from the Alexandria database"}, "ground_state": {"method": "r²SCAN", "program": "our DFT code", "energy_above_hull_meV_per_atom": 117, "magnetic_order": "antiferromagnetic"}, "notes_on_the_results": {"notes": ["Within 1.5 eV of the Fermi level the density of states, per eV and atom and averaged over about 0.1 eV, is highest (2.00) at −0.95 eV. Within 1.5 eV of the Fermi level it is lowest (0.12) at +0.10 eV.", "The remaining notes are on the crystal's structure and ground state.", "In its magnetic order, a distortion strains the crystal by up to 1.6%, which is averaged out in the structure that is given."]}, "run_times": {"this_property": ["Our DFT code, r²SCAN single point with density of states (10 atoms, 9×9×9 k-mesh, 17×17×17 k-mesh for the density of states, spin-polarised): 1.9 min on 16 vCPUs (AMD EPYC)."]}}